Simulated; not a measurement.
{"formula": "ZrCoP", "space_group": "P6_3/mmc", "property": "plasma frequency and Fermi velocity", "method": {"name": "r²SCAN", "program": "The DFT code and BoltzTraP2 26.3.1", "known_error": "In our tests on 28 metals, its plasma frequencies missed the measured ones by 13% in the median and were mostly too high, most of all in the magnets Fe and FeSn, at 1.7 and 2.6 times the measured."}, "notes": ["BoltzTraP2 interpolated the bands from 455 irreducible k-points. The sums over the Fermi surface are at 300 K, without spin–orbit coupling. The plasma frequency is Drude's, unscreened. All electrons are taken to have one mean free path λ, which isn't calculated. Correlations that make electrons heavier are left out.", "The remaining notes are on the crystal's structure and ground state.", "r²SCAN puts the magnetic metals Cr, Fe and Co too low in energy beside many of their compounds, so one that has been made can seem unstable, most of all where that element is among its competing phases."], "caution": "The crystal's structure or ground state is in some doubt; see the notes after the results.", "values": {"plasma_frequency_eV": 4.21, "rms_fermi_velocity_1e5_m_per_s": 4.0, "resistivity_times_mean_free_path_1e-16_ohm_m2": 11.9, "lowest_plasma_frequency_eV": 3.4, "highest_plasma_frequency_eV": 4.56, "resistivity_times_mean_free_path_along_best_axis_1e-16_ohm_m2": 10.7, "resistivity_times_mean_free_path_along_worst_axis_1e-16_ohm_m2": 15.1}, "structure": {"cell": {"a": 3.719, "c": 7.322}, "sites": [["Zr", "2a", 0, 0, 0], ["Co", "2c", "1/3", "2/3", 0.25], ["P", "2d", "1/3", "2/3", 0.75]], "relaxed_in": "r²SCAN", "starting_structure": "a calculated one from the Open Quantum Materials Database"}, "ground_state": {"method": "r²SCAN", "program": "dft", "energy_above_hull_meV_per_atom": 55, "magnetic_order": "none"}, "notes_on_the_results": {"notes": ["The plasma frequency is 4.56 eV in the ab plane and 3.40 along c, with a root mean square of 4.21. On their own k-mesh, these sums have 0.62 states per eV and atom at the Fermi level.", "The resistivity times λ is 10.7 × 10⁻¹⁶ Ω m² in the ab plane and 15.1 along c, with a harmonic mean of 11.9.", "The remaining notes are on the crystal's structure and ground state.", "The crystal lies 55 meV per atom above another structure of this formula, one from the Materials Project in space group Pnma."]}, "run_times": {"this_property": ["r²SCAN single point with band energies, 4 runs (6 atoms, 726 k-points): from 18 s (bands at 80 k-points) to 31 s (bands at 320 k-points) on 4 vCPUs (Intel Xeon), summing to 94 s.", "r²SCAN single point with band energies (6 atoms, 726 k-points, bands at 455 k-points): 11 s on 16 vCPUs (Intel Xeon).", "BoltzTraP2, band interpolation and Boltzmann transport, 3 runs (6 atoms, 6 bands): from 4 s (80 irreducible k-points) to 5 s (455 irreducible k-points) on 4 vCPUs (AMD EPYC), summing to 14 s.", "Together these used 10 vCPU-minutes."]}}